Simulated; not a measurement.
{"material": "Na₀.₅Ag₀.₅Ta₀.₅Nb₀.₅O₃/LaAlO₃ on Na₀.₅Ag₀.₅Ta₀.₅Nb₀.₅O₃(001)", "family": "junctions of perovskite oxides", "design": {"substrate": "Na0.5Ag0.5Ta0.5Nb0.5O3", "face": "001", "first": "Na0.5Ag0.5Ta0.5Nb0.5O3", "second": "LaAlO3"}, "junction": "Na₀.₅Ag₀.₅Ta₀.₅Nb₀.₅O₃/LaAlO₃ on Na₀.₅Ag₀.₅Ta₀.₅Nb₀.₅O₃(001)", "structure": "perovskite", "substrate": "Na₀.₅Ag₀.₅Ta₀.₅Nb₀.₅O₃", "face": "(001)", "method": {"program": "dft", "version": "0.2.0 for most permittivities and relaxations of superlattices", "settings": "PAW at 520 eV. Each layer is relaxed in r²SCAN as a strained bulk crystal. Its band edges are those of a dielectric-dependent hybrid, which is PBE0 with its share of exact exchange set once to the inverse of the layer's electronic permittivity in r²SCAN. r²SCAN adds the shifts from a finer k-mesh and from spin–orbit coupling. The potentials at the atoms of an r²SCAN superlattice line up the two layers, whose middles are held while the interfaces relax, and the barriers are the mean of its two interfaces'."}, "check_against_measurements": {"summary": "The barrier for holes was compared with five measured junctions (Schafranek et al., 2011; Treske et al., 2015; Baniecki et al., 2017; Kim et al., 2019; Hoffmann et al., 2026), which are too few for a verdict. Two of the five are photoemission values that their authors think 0.3 and 0.4 eV too small, and two more junctions were left out since laboratories disagree. Its mean error was 0.58 eV in a value, more than the measured values' mean size of 0.34 eV, and 0.43 eV in a change between two junctions, which beats predicting no change (0.73 eV) only through one of the five. Two barriers calculated as 1.1 eV were measured as 0.16 and 0.30 eV, and one calculated as −0.54 eV as 0.15 eV. HSE06, which hadn't been chosen beforehand, did better on the same five, with 0.37 eV in a value and 0.16 eV in a change. The barrier for electrons did worse than predicting no change, with a mean error of 1.2 eV on six junctions, whose values were derived from valence offsets and gaps, or from tunnelling fits that their authors call underestimates (Kim et al., 2017 and 2019; Cho et al., 2021). Alloys and the gaps are unchecked.", "properties": {"barrier for holes": {"bar": "missed, with too few cases, an error in a change of 0.43 eV, against a bar of 0.35 and 0.73 for predicting no change, and an error in a value of 0.58 eV, against a bar of 0.17", "least_change_taken_as_resolved": "0.75 eV"}}, "failed": {"barrier for electrons": "an error in a change of 0.83 eV, against a bar of 0.13 and 0.27 for predicting no change"}}, "warnings": "An alloy is one small ordered cell, the interfaces are undoped, and the atoms don't vibrate. Whether a layer could be grown, or would relax its strain, separate or take another structure, is untested. Each bulk layer keeps a centre of inversion, so a ferroelectric is calculated unpolarised. The superlattice's free planes can polarise. In five junctions with a titanate, barring their moves in the plane changed the r²SCAN line-up by up to 0.05 eV. Relaxed in the DFT code's r²SCAN, eleven alloys' lattice constants lay from 0.1% below to 0.8% above the interpolated ones, so an alloy's strains can be out by that much. Two B cations in equal amounts are in rock-salt order, whose gap may be far from a random alloy's. The layers share an AO plane at one interface and a BO₂ plane at the other, and the barriers are the mean of the two. Those planes leave no charge even where the cations' valences differ, so any electron gas is left out.", "definitions": "The barrier for electrons is the second layer's conduction edge less the first's, and that for holes is the first's valence edge less the second's. Of the four methods, the last is the result, and the only one that the check against measurements speaks of. The substrate only sets the lattice in the plane. Strain is positive under tension, against a lattice that in an alloy is interpolated linearly between calculated ones.", "barriers_from_the_first_layer_into_the_second_eV": {"r²SCAN": {"electrons": 1.81, "holes": 0.124}, "HSE06": {"electrons": 1.695, "holes": 0.087}, "dielectric-dependent hybrid": {"electrons": 1.844, "holes": 0.45}, "that hybrid with spin–orbit coupling": {"electrons": 1.852, "holes": 0.535}}, "calculated_alignment": "straddling (type I)", "layers": [{"material": "Na₀.₅Ag₀.₅Ta₀.₅Nb₀.₅O₃", "is_an_ordered_model_of_an_alloy": true, "strains_along_the_cell_vectors_in_the_plane_percent": [0.0, 0.0], "principal_strains_in_the_plane_percent": [-0.0, -0.0], "strain_along_the_growth_percent": 0.39, "mean_bonds_A": {"Ta–O": 1.986, "Nb–O": 1.989}, "mean_B_O_B_angles_degrees": {"in the plane": 158.8, "across the plane": 161.0}, "electronic_permittivity_r2scan": 5.84, "share_of_exact_exchange": 0.171, "orbitals_of_the_edges_r2scan": {"valence": {"O 2p": 0.421, "Ag 4d": 0.576}, "conduction": {"Ta 5d": 0.414, "Nb 4d": 0.578}}, "gap_eV": {"r²SCAN": 1.944, "HSE06": 2.996, "dielectric-dependent hybrid": 3.035, "that hybrid with spin–orbit coupling": 2.945}, "structure_before_relaxing_A": {"symbols": ["O", "O", "O", "O", "O", "O", "O", "O", "O", "O", "O", "O", "Ta", "Nb", "Nb", "Ta", "Na", "Ag", "Na", "Ag"], "cell": [[5.523, 0.0, 0.0], [0.0, 5.523, 0.0], [0.0, 0.0, 7.81]], "positions": [[1.242675, 1.518825, -0.195268], [4.004175, 1.242675, 0.195268], [1.518825, 4.280325, -0.195268], [4.280325, 4.004175, 0.195268], [0.276125, 0.0, 1.9525], [2.485375, 2.7615, 1.9525], [1.242675, 1.518825, 4.100268], [4.004175, 1.242675, 3.709732], [1.518825, 4.280325, 4.100268], [4.280325, 4.004175, 3.709732], [-0.276125, 0.0, 5.8575], [3.037625, 2.7615, 5.8575], [0.0, 0.0, 0.0], [2.7615, 2.7615, 0.0], [0.0, 0.0, 3.905], [2.7615, 2.7615, 3.905], [2.7615, 0.0, 1.9525], [0.0, 2.7615, 1.9525], [2.7615, 0.0, 5.8575], [0.0, 2.7615, 5.8575]]}, "structure_after_relaxing_A": {"symbols": ["O", "O", "O", "O", "O", "O", "O", "O", "O", "O", "O", "O", "Ta", "Nb", "Nb", "Ta", "Na", "Ag", "Na", "Ag"], "cell": [[5.523, 0.0, 0.0], [0.0, 5.523, 0.0], [-0.00036, -0.00051, 7.840369]], "positions": [[1.203173, 1.554911, 7.511428], [3.916386, 1.154026, 0.00333], [1.606255, 4.368464, 7.83704], [4.319468, 3.967579, 0.328941], [0.203319, 0.256876, 1.958675], [2.500105, 2.564452, 1.961488], [1.205894, 1.557628, 4.249051], [3.915382, 1.154759, 3.916374], [1.607258, 4.367731, 3.923995], [4.316746, 3.964862, 3.591319], [5.319322, -0.257386, 5.881695], [3.022535, 2.958039, 5.878881], [-0.0, -0.0, 0.0], [2.7615, 2.7615, 0.0], [-0.00018, -0.000255, 3.920185], [2.76132, 2.761245, 3.920185], [2.78281, -0.024558, 1.960375], [0.036651, 2.72339, 1.960112], [2.73983, 0.024048, 5.879995], [-0.037011, 2.7991, 5.880258]]}}, {"material": "LaAlO₃", "is_an_ordered_model_of_an_alloy": false, "strains_along_the_cell_vectors_in_the_plane_percent": [2.98, 2.98], "principal_strains_in_the_plane_percent": [2.98, 2.98], "strain_along_the_growth_percent": -2.29, "mean_bonds_A": {"Al–O": 1.93}, "mean_B_O_B_angles_degrees": {"in the plane": 169.8, "across the plane": 164.2}, "electronic_permittivity_r2scan": 4.38, "share_of_exact_exchange": 0.228, "orbitals_of_the_edges_r2scan": {"valence": {"O 2p": 0.944, "La 5p": 0.006, "La 5d": 0.043, "La 4f": 0.006}, "conduction": {"O 2s": 0.049, "O 2p": 0.032, "La 5d": 0.88, "La 4f": 0.036}}, "gap_eV": {"r²SCAN": 3.878, "HSE06": 4.777, "dielectric-dependent hybrid": 5.33, "that hybrid with spin–orbit coupling": 5.332}, "structure_before_relaxing_A": {"symbols": ["O", "O", "O", "O", "O", "O", "O", "O", "O", "O", "O", "O", "Al", "Al", "Al", "Al", "La", "La", "La", "La"], "cell": [[5.523, 0.0, 0.0], [0.0, 5.523, 0.0], [0.0, 0.0, 7.451402]], "positions": [[1.242675, 1.518825, -0.186296], [4.004175, 1.242675, 0.186296], [1.518825, 4.280325, -0.186296], [4.280325, 4.004175, 0.186296], [0.276134, 0.0, 1.86285], [2.485366, 2.7615, 1.86285], [1.242675, 1.518825, 3.911996], [4.004175, 1.242675, 3.539405], [1.518825, 4.280325, 3.911996], [4.280325, 4.004175, 3.539405], [-0.276134, 0.0, 5.588551], [3.037634, 2.7615, 5.588551], [0.0, 0.0, 0.0], [2.7615, 2.7615, 0.0], [0.0, 0.0, 3.725701], [2.7615, 2.7615, 3.725701], [2.7615, 0.0, 1.86285], [0.0, 2.7615, 1.86285], [2.7615, 0.0, 5.588551], [0.0, 2.7615, 5.588551]]}, "structure_after_relaxing_A": {"symbols": ["O", "O", "O", "O", "O", "O", "O", "O", "O", "O", "O", "O", "Al", "Al", "Al", "Al", "La", "La", "La", "La"], "cell": [[5.523, 0.0, 0.0], [0.0, 5.523, 0.0], [0.0, 0.0, 7.410599]], "positions": [[1.379898, 1.381757, 7.235971], [4.141398, 1.379743, 0.174628], [1.381602, 4.143257, 7.235971], [4.143102, 4.141243, 0.174628], [0.256862, 0.000286, 1.85265], [2.504638, 2.761786, 1.85265], [1.379898, 1.381757, 3.879928], [4.141398, 1.379743, 3.530672], [1.381602, 4.143257, 3.879928], [4.143102, 4.141243, 3.530672], [5.266138, -0.000286, 5.55795], [3.018362, 2.761214, 5.55795], [0.0, -0.0, 0.0], [2.7615, 2.7615, 0.0], [0.0, -0.0, 3.7053], [2.7615, 2.7615, 3.7053], [2.757374, -0.000699, 1.85265], [0.004126, 2.760801, 1.85265], [2.765626, 0.000699, 5.55795], [-0.004126, 2.762199, 5.55795]]}}], "superlattice": {"thicknesses_A": {"LaAlO₃": 20.4, "Na₀.₅Ag₀.₅Ta₀.₅Nb₀.₅O₃": 25.5}, "atoms_held": [1, 3, 6, 8, 11, 14, 17, 20, 23, 26, 29, 31, 34, 36, 39, 42, 45, 48, 51, 53, 56, 59, 63, 66, 70, 73, 76, 79, 82, 85, 89, 92, 95, 98, 102, 105, 108, 111, 115, 118], "structure_before_relaxing_A": {"symbols": ["O", "O", "O", "O", "O", "O", "O", "O", "O", "O", "O", "O", "O", "O", "O", "O", "O", "O", "O", "O", "O", "O", "O", "O", "O", "O", "O", "O", "O", "O", "O", "O", "O", "Al", "Al", "Al", "Al", "Al", "Al", "Al", "Al", "Al", "Al", "Al", "La", "La", "La", "La", "La", "La", "La", "La", "La", "La", "La", "O", "O", "O", "O", "O", "O", "O", "O", "O", "O", "O", "O", "O", "O", "O", "O", "O", "O", "O", "O", "O", "O", "O", "O", "O", "O", "O", "O", "O", "O", "O", "O", "O", "O", "O", "O", "O", "O", "O", "Ta", "Ta", "Ta", "Nb", "Nb", "Nb", "Nb", "Nb", "Nb", "Nb", "Ta", "Ta", "Ta", "Na", "Na", "Na", "Ag", "Ag", "Ag", "Na", "Na", "Na", "Na", "Ag", "Ag", "Ag"], "cell": [[5.523, 0.0, 0.0], [0.0, 5.523, 0.0], [-0.00117, -0.001658, 45.860347]], "positions": [[1.378728, 1.380099, 45.685718], [1.379898, 1.381757, 7.235971], [1.379898, 1.381757, 14.64657], [4.141398, 1.379743, 7.585227], [4.141398, 1.379743, 14.995826], [1.380432, 4.1416, 45.685718], [1.381602, 4.143257, 7.235971], [1.381602, 4.143257, 14.64657], [4.143102, 4.141243, 7.585227], [4.143102, 4.141243, 14.995826], [0.256862, 0.000286, 1.85265], [0.256862, 0.000286, 9.263249], [0.256862, 0.000286, 16.673848], [2.504638, 2.761786, 1.85265], [2.504638, 2.761786, 9.263249], [2.504638, 2.761786, 16.673848], [1.379898, 1.381757, 3.879928], [1.379898, 1.381757, 11.290527], [1.379898, 1.381757, 18.701126], [4.141398, 1.379743, 3.530672], [4.141398, 1.379743, 10.941271], [4.141398, 1.379743, 18.35187], [1.381602, 4.143257, 3.879928], [1.381602, 4.143257, 11.290527], [1.381602, 4.143257, 18.701126], [4.143102, 4.141243, 3.530672], [4.143102, 4.141243, 10.941271], [4.143102, 4.141243, 18.35187], [5.266138, 5.522714, 5.55795], [5.266138, -0.000286, 12.968549], [3.018362, 2.761214, 5.55795], [3.018362, 2.761214, 12.968549], [3.018362, 2.761214, 20.379148], [0.0, -0.0, -0.0], [0.0, -0.0, 7.410599], [0.0, -0.0, 14.821198], [2.7615, 2.7615, 7.410599], [2.7615, 2.7615, 14.821198], [0.0, -0.0, 3.7053], [0.0, -0.0, 11.115899], [0.0, -0.0, 18.526498], [2.7615, 2.7615, 3.7053], [2.7615, 2.7615, 11.115899], [2.7615, 2.7615, 18.526498], [2.757374, 5.522301, 1.85265], [2.757374, 5.522301, 9.263249], [2.757374, 5.522301, 16.673848], [0.004126, 2.760801, 1.85265], [0.004126, 2.760801, 9.263249], [0.004126, 2.760801, 16.673848], [2.765626, 0.000699, 5.55795], [2.765626, 0.000699, 12.968549], [5.518874, 2.762199, 5.55795], [5.518874, 2.762199, 12.968549], [5.518874, 2.762199, 20.379148], [1.203443, 1.555293, 22.010298], [1.203083, 1.554783, 29.850667], [1.202723, 1.554273, 37.691036], [3.916296, 1.153898, 22.342569], [3.915936, 1.153388, 30.182938], [3.915576, 1.152878, 38.023307], [3.916386, 1.154026, 0.00333], [1.606525, 4.368846, 22.33591], [1.606165, 4.368336, 30.176279], [1.605805, 4.367826, 38.016648], [4.319378, 3.967451, 22.66818], [4.319018, 3.966941, 30.508549], [4.318658, 3.966431, 38.348918], [4.319468, 3.967579, 0.328941], [0.203229, 0.256748, 24.297914], [0.202869, 0.256238, 32.138283], [0.202509, 0.255728, 39.978652], [2.500015, 2.564324, 24.300727], [2.499655, 2.563814, 32.141096], [2.499295, 2.563304, 39.981465], [1.205804, 1.5575, 26.58829], [1.205444, 1.55699, 34.428659], [1.205084, 1.55648, 42.269028], [3.915292, 1.154631, 26.255613], [3.914932, 1.154121, 34.095982], [3.914572, 1.153611, 41.936351], [1.607168, 4.367603, 26.263234], [1.606808, 4.367093, 34.103603], [1.606448, 4.366583, 41.943972], [4.316656, 3.964734, 25.930558], [4.316296, 3.964224, 33.770927], [4.315936, 3.963714, 41.611296], [5.319592, 5.265996, 20.380565], [5.319232, 5.265486, 28.220934], [5.318872, 5.264976, 36.061303], [5.318512, 5.264466, 43.901672], [3.022445, 2.957911, 28.21812], [3.022085, 2.957401, 36.058489], [3.021725, 2.956891, 43.898858], [-9e-05, -0.000128, 22.339239], [-0.00045, -0.000638, 30.179608], [-0.00081, -0.001148, 38.019977], [2.76141, 2.761372, 22.339239], [2.76105, 2.760862, 30.179608], [2.76069, 2.760352, 38.019977], [2.7615, 2.7615, -0.0], [-0.00027, -0.000383, 26.259424], [-0.00063, -0.000893, 34.099793], [-0.00099, -0.001403, 41.940162], [2.76123, 2.761117, 26.259424], [2.76087, 2.760607, 34.099793], [2.76051, 2.760097, 41.940162], [2.78272, 5.498314, 24.299614], [2.78236, 5.497804, 32.139983], [2.782, 5.497294, 39.980352], [0.036561, 2.723262, 24.299351], [0.036201, 2.722752, 32.13972], [0.035841, 2.722242, 39.980089], [2.7401, 0.02443, 20.378865], [2.73974, 0.02392, 28.219234], [2.73938, 0.02341, 36.059603], [2.73902, 0.0229, 43.899972], [5.485899, 2.798972, 28.219497], [5.485539, 2.798462, 36.059866], [5.485179, 2.797952, 43.900235]]}, "structure_after_relaxing_A": {"symbols": ["O", "O", "O", "O", "O", "O", "O", "O", "O", "O", "O", "O", "O", "O", "O", "O", "O", "O", "O", "O", "O", "O", "O", "O", "O", "O", "O", "O", "O", "O", "O", "O", "O", "Al", "Al", "Al", "Al", "Al", "Al", "Al", "Al", "Al", "Al", "Al", "La", "La", "La", "La", "La", "La", "La", "La", "La", "La", "La", "O", "O", "O", "O", "O", "O", "O", "O", "O", "O", "O", "O", "O", "O", "O", "O", "O", "O", "O", "O", "O", "O", "O", "O", "O", "O", "O", "O", "O", "O", "O", "O", "O", "O", "O", "O", "O", "O", "O", "Ta", "Ta", "Ta", "Nb", "Nb", "Nb", "Nb", "Nb", "Nb", "Nb", "Ta", "Ta", "Ta", "Na", "Na", "Na", "Ag", "Ag", "Ag", "Na", "Na", "Na", "Na", "Ag", "Ag", "Ag"], "cell": [[5.523, 0.0, 0.0], [0.0, 5.523, 0.0], [-0.00117, -0.001658, 45.860347]], "positions": [[1.373952, 1.345806, 45.660471], [1.379898, 1.381757, 7.235971], [1.373545, 1.386263, 14.632556], [4.141398, 1.379743, 7.585227], [4.136145, 1.374341, 14.977868], [1.378197, 4.160027, 45.811385], [1.381602, 4.143257, 7.235971], [1.378228, 4.140503, 14.648489], [4.143102, 4.141243, 7.585227], [4.139738, 4.143881, 14.986562], [0.259313, 0.077708, 1.851662], [0.256862, 0.000286, 9.263249], [0.243676, 0.018594, 16.661928], [2.511737, 2.676833, 1.893783], [2.504638, 2.761786, 9.263249], [2.527331, 2.741025, 16.659086], [1.378205, 1.379432, 3.923301], [1.379898, 1.381757, 11.290527], [1.352677, 1.410277, 18.669339], [4.138142, 1.373295, 3.566632], [4.141398, 1.379743, 10.941271], [4.180851, 1.420733, 18.382015], [1.38493, 4.139629, 3.850919], [1.381602, 4.143257, 11.290527], [1.351688, 4.112699, 18.640487], [4.145441, 4.129303, 3.511766], [4.143102, 4.141243, 10.941271], [4.163211, 4.119197, 18.33776], [5.265873, 5.49405, 5.559231], [5.266138, -0.000286, 12.968549], [3.018045, 2.783021, 5.567996], [3.018362, 2.761214, 12.968549], [2.976579, 2.765468, 20.411837], [-0.012171, -0.018413, -0.053879], [-0.0, 0.0, 7.410599], [-0.003999, 0.002993, 14.816592], [2.7615, 2.7615, 7.410599], [2.767043, 2.759042, 14.815859], [-0.001799, 0.001133, 3.70758], [0.0, 0.0, 11.115899], [0.012529, 0.010796, 18.506112], [2.762106, 2.747776, 3.739591], [2.7615, 2.7615, 11.115899], [2.749506, 2.761348, 18.499817], [2.742888, 5.516428, 1.863971], [2.757374, 5.522301, 9.263249], [2.766033, 5.523753, 16.728779], [-0.00519, 2.734082, 1.864195], [0.004126, 2.760801, 9.263249], [0.016436, 2.760858, 16.624897], [2.766762, -0.006863, 5.571407], [2.765626, 0.000699, 12.968549], [5.519584, 2.765694, 5.571093], [5.518874, 2.762199, 12.968549], [5.506182, 2.804818, 20.14984], [1.113796, 1.604507, 22.082742], [1.203083, 1.554783, 29.850667], [1.204023, 1.558324, 37.670654], [3.85359, 1.083565, 22.459842], [3.915936, 1.153388, 30.182938], [3.928483, 1.178571, 38.028597], [4.15, 1.34009, 0.169198], [1.589025, 4.339313, 22.196404], [1.606165, 4.368336, 30.176279], [1.624706, 4.382472, 38.00086], [4.417953, 3.837642, 22.499153], [4.319018, 3.966941, 30.508549], [4.310278, 3.96882, 38.366124], [4.157346, 4.144286, 0.296252], [0.249232, 0.156669, 24.29819], [0.202869, 0.256238, 32.138283], [0.221221, 0.250824, 39.984418], [2.506054, 2.677313, 24.306013], [2.499655, 2.563814, 32.141096], [2.443375, 2.565155, 39.955435], [1.203689, 1.580105, 26.559706], [1.205444, 1.55699, 34.428659], [1.190306, 1.561538, 42.29255], [3.924229, 1.168885, 26.207387], [3.914932, 1.154121, 34.095982], [3.874583, 1.135239, 41.885688], [1.643306, 4.415571, 26.326439], [1.606808, 4.367093, 34.103603], [1.566742, 4.335463, 41.98986], [4.343058, 3.950536, 25.948154], [4.316296, 3.964224, 33.770927], [4.286591, 3.966125, 41.609899], [5.295026, 5.454221, 20.406058], [5.308543, 5.283897, 28.217059], [5.318872, 5.264976, 36.061303], [5.279713, 5.353251, 43.939872], [3.044561, 2.934283, 28.219331], [3.022085, 2.957401, 36.058489], [3.069803, 2.902521, 43.844756], [-0.061485, 0.034516, 22.331619], [-0.00045, -0.000638, 30.179608], [-0.020807, -0.071324, 38.086338], [2.737008, 2.795641, 22.32736], [2.76105, 2.760862, 30.179608], [2.706858, 2.705879, 37.963005], [2.739511, 2.749777, -0.169375], [-0.09208, -0.020951, 26.252373], [-0.00063, -0.000893, 34.099793], [0.009044, 0.042228, 42.066959], [2.667383, 2.796193, 26.28045], [2.76087, 2.760607, 34.099793], [2.789236, 2.776213, 41.826689], [2.673216, 5.551301, 24.354648], [2.78236, 5.497804, 32.139983], [2.767227, 5.483034, 39.967379], [0.00535, 2.68083, 24.333562], [0.036201, 2.722752, 32.13972], [-0.010711, 2.684646, 39.986322], [2.744809, 0.04659, 20.200415], [2.704029, 0.052119, 28.239982], [2.73938, 0.02341, 36.059603], [2.748225, 0.010874, 43.842155], [5.472121, 2.787514, 28.23365], [5.485539, 2.798462, 36.059866], [5.54366, 2.826325, 43.94793]]}}, "run_times": ["r²SCAN relaxation of a strained layer in the DFT code, 4 runs (20 atoms): 29 to 73 s each on 16 vCPUs (AMD EPYC, Intel Xeon).", "r²SCAN bands and permittivity of a strained layer in the DFT code, 2 runs (20 atoms): 65 to 91 s each on 16 vCPUs (AMD EPYC, Intel Xeon).", "r²SCAN, HSE06, dielectric-dependent hybrid and spin–orbit levels of a strained layer in the DFT code, 2 runs (20 atoms): 102 to 123 s each on 16 vCPUs (AMD EPYC).", "r²SCAN relaxation of the superlattice (120 atoms): 229 s on 16 vCPUs (AMD EPYC)."]}